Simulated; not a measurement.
{"formula": "Mg4NiAg2", "space_group": "R-3m", "property": "orbital make-up of the electronic states", "method": {"name": "r²SCAN, with Löwdin's projections of the states", "program": "our DFT code", "known_error": "In our tests on 61 crystals, our DFT code and VASP agreed within 0.05 eV on a centre and 1 point on a share nine times in ten, but another choice of orbitals often changes a share by 10 to 60% of itself, and typically moves a centre by 0.1 eV, or by 0.3 for an early metal's d and 0.7 for a metal's p."}, "notes": ["Our DFT code projects the states on free atoms' orbitals, made orthogonal by Löwdin's method, and our own script averages over energy, so counts and shares are approximate.", "A shell's centre is the mean energy of the middle 80% of its filled states, over all its element's atoms, and its marks are the means around their 10% and 90% points. Its count includes its share of the bonds, so a formally empty shell has one too.", "Energies are from the Fermi level, and states are counted down to −12 eV. A shell may have gaps between its marks, so its centre is a mean and needn't be a level. Weight in a distant band can pull a mark far out, and the centre too.", "Densities of states are of both spins, and are converged to about 5%, except beside narrow peaks and in dips. Those at the Fermi level are averaged over about 0.1 eV, so beside a steep edge they take in its tail."], "caution": "Some of these results are doubtful; see the notes after them.", "structure": {"cell": {"a": 4.514, "c": 22.059}, "sites": [["Mg", "6c", 0, 0, 0.1253], ["Mg", "6c", 0, 0, 0.3754], ["Ni", "3a", 0, 0, 0], ["Ag", "6c", 0, 0, 0.254]], "relaxed_in": "r²SCAN", "starting_structure": "a calculated one from the Alexandria database"}, "values": {"filled_shells": {"Ni 3d": {"electrons_per_atom": 9.1, "centre_eV": -1.34, "lower_mark_eV": -2.0, "upper_mark_eV": -0.8}, "Ag 4d": {"electrons_per_atom": 9.9, "centre_eV": -5.48, "lower_mark_eV": -5.8, "upper_mark_eV": -5.1}}, "states_at_the_fermi_level_per_eV_per_atom": 0.38, "mean_states_per_eV_per_atom_in_ranges_from_the_fermi_level": {"−1.5 to 0 eV": 0.94, "−0.3 to 0 eV": 0.41, "0 to 0.3 eV": 0.33, "0 to 1.5 eV": 0.31}, "shares_at_the_fermi_level_percent": {"Ni 3d": 16, "Ag 4d": 2, "the rest": 83}, "states_at_the_fermi_level_per_eV_per_atom_of_its_element": {"Ni 3d": 0.42, "Ag 4d": 0.022}}, "ground_state": {"method": "r²SCAN", "program": "our DFT code", "energy_above_hull_meV_per_atom": 83, "magnetic_order": "none"}, "notes_on_the_results": {"notes": ["Within 1.5 eV of the Fermi level the density of states, per eV and atom and averaged over about 0.1 eV, is highest (2.29) at −1.25 eV. It stays above half of that from −1.58 to −1.07 eV, which reaches beyond those 1.5 eV. Within 1.5 eV of the Fermi level it is lowest (0.27) at +0.55 eV.", "The rest of the states lies in shells that aren't named, such as most elements' outer s, or in no orbital, as between the atoms. At the Fermi level it is so large that the named shells are a poor description. Most metals' empty p shells aren't projected on, so their neighbours' counts and shares take in part of that weight."]}, "run_times": {"this_property": ["Our DFT code, r²SCAN single point with density of states (7 atoms, 9×9×9 k-mesh, 17×17×17 k-mesh for the density of states): 12 s on 16 vCPUs (AMD EPYC)."]}}